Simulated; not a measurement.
{"formula": "LaCuAl", "space_group": "P2_1/c", "property": "relaxed structure and formation energy", "method": {"name": "r²SCAN", "program": "dft", "known_error": "On alloys and other crystals with few anions or none in our tests, it missed measured formation enthalpies by 0.05 eV per atom and volumes by 1.5% on average. Its competing phases and elements may have used any of our builds. Put on one zero, their energies agreed within 0.13 meV per atom in nine of ten, but about one magnetic run in fifty ended in another state."}, "notes": ["A learned potential took the relaxation's first steps, and DFT finished it. No distortion of lower symmetry was looked for, except any that an order of spins or orbitals brings, so the crystal may be unstable against one.", "The hull is built from a list of measured and predicted phases of these elements, in the same method. Most of those were relaxed by a learned potential and then loosely by DFT, which in a few left the potential's cell as it was.", "In our tests the cohesive energies of 22 transition metals missed by 0.4 eV per atom on average, and a compound carries its elements' errors in proportion.", "The states at the Fermi level are averaged over about 0.1 eV.", "The formation energy is relative to double hcp La, fcc Cu and fcc Al."], "values": {"formation_energy_eV_per_atom": -0.37, "energy_above_hull_meV_per_atom": 17, "cohesive_energy_eV_per_atom": 4.18, "band_gap_eV": 0.0, "states_at_fermi_level_per_eV_per_atom": 0.74, "unenhanced_sommerfeld_coefficient_mJ_per_K2_per_mol_of_atoms": 1.74, "density_g_per_cm3": 5.77, "volume_Å3_per_atom": 22.02, "magnetic_order": "none", "dimensions_of_bonding": 3, "is_polar": false, "nearest_neighbours_Å": {"Cu–Al": 2.47, "La–Cu": 2.88}, "neighbours": {"La": "4 Cu at 2.88 to 3.21 Å, 6 Al at 3.28 to 3.52 Å and 1 La at 3.39 Å", "Cu": "3 Al (1 at 2.47, 1 at 2.50 and 1 at 2.51 Å), 1 Cu at 2.77 Å and 4 La at 2.88 to 3.21 Å", "Al": "3 Cu (1 at 2.47, 1 at 2.50 and 1 at 2.51 Å), 1 Al at 3.07 Å and 6 La at 3.28 to 3.52 Å"}, "lowest_mixture_of_other_formulas": [{"formula": "LaAl", "space_group": "Cmcm", "share_of_atoms": 0.364, "formation_energy_eV_per_atom": -0.466, "structure_is_from": "the Materials Project"}, {"formula": "La2Cu5Al5", "space_group": "Pmmm", "share_of_atoms": 0.364, "formation_energy_eV_per_atom": -0.451, "structure_is_from": "Alexandria"}, {"formula": "LaCu2", "space_group": "P6/mmm", "share_of_atoms": 0.273, "formation_energy_eV_per_atom": -0.195, "structure_is_from": "the Materials Project"}], "energy_above_that_mixture_meV_per_atom": 17}, "structure": {"cell": {"a": 6.081, "b": 6.505, "c": 7.88, "beta": 122.04}, "sites": [["La", "4e", 0.2282, 0.1433, 0.4135], ["Cu", "4e", 0.3624, 0.5864, 0.3104], ["Al", "4e", 0.2413, 0.633, 0.5659]], "relaxed_in": "r²SCAN", "before_relaxation": {"source": "a calculated one from the Alexandria database", "space_group": "P2_1/c", "cell": {"a": 6, "b": 6.502, "c": 7.928, "beta": 121.23}, "sites": [["La", "4e", 0.2361, 0.146, 0.4106], ["Cu", "4e", 0.3565, 0.5868, 0.2991], ["Al", "4e", 0.2307, 0.6286, 0.5583]]}}, "notes_on_the_results": {"notes": ["Another structure of this formula, one built by analogy with a form of PrCuAl, in space group P-62m, lies 16 meV per atom below the crystal. That structure has a formation energy of −0.386 eV per atom and 21.3 Å³ per atom, and is listed with 9 atoms in its primitive cell. On its own mesh of k-points, that structure's gap is zero in r²SCAN.", "No lower state came from starting with parallel or opposed spins."]}, "run_times": {"relaxation_and_ground_state": ["The learned potential PET-MAD, first guess at the structure, which DFT may not use (12 atoms): 8 s on 4 vCPUs (AMD EPYC).", "r²SCAN single point, 4 runs (12 atoms): from 21 s (120 k-points, light settings) to 54 s (36 k-points, spin-polarised) on 4 vCPUs (Intel Xeon), summing to 2.1 min.", "r²SCAN single point, 9 runs: from 10 s (12 atoms, 120 k-points, spin-polarised, light settings) to 70 s (24 atoms, 63 k-points, spin-polarised, light settings) on 16 vCPUs (Intel Xeon), summing to 4.7 min.", "r²SCAN relaxation (12 atoms, 150 k-points, 6 steps): 28 s on 16 vCPUs (Intel Xeon).", "r²SCAN single point with band energies (12 atoms, 160 k-points, bands at 267 k-points): 37 s on 16 vCPUs (Intel Xeon).", "Together these used 1.7 vCPU-hours."]}}